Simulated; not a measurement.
{"formula": "Ta5Si3", "space_group": "I4/mcm", "property": "relaxed structure and ground state", "method": {"name": "optB86b-vdW", "program": "VASP 6.6.1", "in_general": "The crystal is relaxed with density functional theory in VASP, a plane-wave PAW code, using optB86b-vdW, a nonlocal van der Waals functional, with spin. DFT starts from a learned potential's guess (PET-MAD or PET-OMat) where that lies near the starting structure, and from the starting structure too where the guess goes far. A few collinear magnetic orders are tried wherever a moment survives, and the relaxation keeps the starting symmetry unless such an order lowers it. All this is at 0 K, for perfectly ordered crystals, without zero-point energy, spin–orbit coupling or a Hubbard U. VASP gives the energies, forces and stresses, and our own optimiser moves the atoms and the cell, with the stress corrected for the finite cutoff."}, "values": {"volume_Å3_per_atom": 15.83, "density_g_per_cm3": 12.97, "formation_energy_eV_per_atom": -0.596, "band_gap_eV": 0.0, "magnetic_order": "none"}, "structure": {"cell": {"a": 6.532, "c": 11.875}, "sites": [["Ta", "4c", 0, 0, 0], ["Ta", "16l", 0.1644, 0.6644, 0.1507], ["Si", "4a", 0, 0, 0.25], ["Si", "8h", 0.3695, 0.8695, 0]], "relaxed_in": "optB86b-vdW", "starting_structure": "a measured one from the Crystallography Open Database", "before_relaxation": {"space_group": "I4/mcm", "cell": {"a": 6.517, "c": 11.873}, "sites": [["Ta", "4c", 0, 0, 0], ["Ta", "16l", 0.166, 0.666, 0.15], ["Si", "4a", 0, 0, 0.25], ["Si", "8h", 0.375, 0.875, 0]]}}, "measured": ["Measured at an unlisted temperature: a = 6.517 Å and c = 11.873 Å (Planseeberichte für Pulvermetallurgie 9, 54, 1961; COD 1528331). The relaxed volume is 0.5% larger. In the measured cell, the relaxed fractional coordinates put every atom within 0.06 Å of its measured place. One Si atom's nearest Si in the measured crystal lies at 2.30 Å, and in the relaxed one those two lie 2.41 Å apart. Either the calculation or the measurement may be at fault, since published coordinates are often much less sure than the cell."], "notes_on_the_results": {"notes": ["Relaxed Ta₅Si₃: space group I4/mcm, 16 atoms in the primitive cell, 15.83 Å³ per atom, 12.97 g/cm³", "Neighbours: Ta1 has 6 Si (4 at 2.56 and 2 at 2.97 Å) and 8 Ta at 3.03 Å. Ta2 has 5 Si (1 at 2.61, 2 at 2.64 and 2 at 2.71 Å) and 10 Ta at 2.84 to 3.45 Å. Si1 has 10 Ta (8 at 2.71 and 2 at 2.97 Å). Si2 has 1 Si at 2.41 Å and 8 Ta (2 at 2.56, 2 at 2.61 and 4 at 2.64 Å).", "Formation energy: −0.596 eV per atom, from bcc Ta (space group Im-3m) and Si (space group Fd-3m).", "Magnetism: no moments. No lower state came from starting with parallel spins.", "Band gap (optB86b-vdW): none, so it is a metal. The density of states at the Fermi level, averaged over about 0.1 eV, is 0.36 per eV per atom."]}, "run_times": {"this_calculation": ["VASP, optB86b-vdW single point, 4 runs (16 atoms): from 35 s (5×5×5 k-mesh, light settings) to 99 s (200 k-points) on 32 vCPUs, summing to 4.3 min.", "The learned potential PET-OMat, finite-difference Hessian to precondition DFT's relaxation, 2 runs (16 atoms): 8 to 9 s each on 4 vCPUs (Intel Xeon).", "VASP, optB86b-vdW relaxation, 2 runs (16 atoms, 3 steps): 3.5 min (75 k-points) and 6.0 min (200 k-points) on 32 vCPUs (AMD EPYC).", "VASP, optB86b-vdW single point with band energies (16 atoms, 200 k-points, bands at 61 k-points): 2.2 min on 32 vCPUs (Intel Xeon).", "Together these used 8.5 vCPU-hours."]}}